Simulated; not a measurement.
{"formula": "Mg4PtAg", "space_group": "C2/m", "property": "electric field gradients and quadrupole couplings", "method": {"name": "r²SCAN", "program": "dft", "known_error": "These runs use's own PAW data, which differ from the ground state's."}, "notes": ["The gradients are for atoms at rest. Vzz is the tensor's principal value of largest size. A coupling is the size of eQVzz/h, for the isotope's tabulated quadrupole moment Q (Stone, IAEA, INDC(NDS)-0833, 2021). A site's number counts its element's sites in the structure's order.", "Spin–orbit coupling is left out, which can move the gradients at and beside Pt. In our tests it moved some heavy elements' by next to nothing, and Bi's in Bi₂Se₃ by over half.", "We haven't compared a gradient at Pt with measurement, so the known error doesn't cover it."], "caution": "Some of these results are doubtful; see the notes after them.", "structure": {"cell": {"a": 10.295, "b": 3.342, "c": 6.747, "beta": 109.2}, "sites": [["Mg", "4i", 0.3469, 0, 0.6876], ["Mg", "4i", 0.352, 0, 0.1621], ["Pt", "2a", 0, 0, 0], ["Ag", "2c", 0, 0, 0.5]], "relaxed_in": "r²SCAN", "starting_structure": "a calculated one from the Alexandria database"}, "values": {"sites": {"Mg1": {"Vzz_1e21_V_per_m2": 0.72, "asymmetry": 0.31, "isotope": "25Mg", "quadrupole_coupling_size_MHz": 3.45, "highest_NQR_line_MHz": 1.02}, "Mg2": {"Vzz_1e21_V_per_m2": 0.76, "asymmetry": 0.06, "isotope": "25Mg", "quadrupole_coupling_size_MHz": 3.67, "highest_NQR_line_MHz": 1.1}, "Pt": {"Vzz_1e21_V_per_m2": -5.28, "asymmetry": 0.54, "Vzz_axis": "at 55° to its shortest bond (to Mg)"}, "Ag": {"Vzz_1e21_V_per_m2": -1.24, "asymmetry": 0.51}}}, "ground_state": {"method": "r²SCAN", "program": "dft", "energy_above_hull_meV_per_atom": 72, "magnetic_order": "none"}, "notes_on_the_results": {"notes": ["At Pt, a coarser mesh of k-points changes the gradient by 6%.", "By Löwdin's projections in the DFT code, Pt's d orbitals hold 9.51 electrons, and dxy + dx²−y² − (dxz + dyz)/2 − dz² is +0.01, with z along the axis of Vzz. These counts move charge from anions to cations, so they compare only between sites with like neighbours, and to about 0.03 electron. A positive imbalance makes Vzz more positive, but uneven p orbitals, which aren't counted, often outweigh it.", "The gradient at Pt is what is left of large parts that cancel.", "At Mg1, Mg2 and Ag, a coarser mesh of k-points may change the gradient by up to a quarter, or by 0.04 × 10²¹ V/m² where it is small."]}, "run_times": {"this_property": ["r²SCAN single point with electric field gradients (6 atoms, 3,840 k-points): 3.6 min on 4 vCPUs (Intel Xeon).", "r²SCAN single point with electric field gradients on a coarser k-mesh as a check (6 atoms, 1,920 k-points): 64 s on 4 vCPUs (Intel Xeon).", "r²SCAN single point (6 atoms, 972 k-points): 11 s on 16 vCPUs (AMD EPYC).", "Together these used 22 vCPU-minutes."]}}